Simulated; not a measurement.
{"formula": "ZrGeAs", "space_group": "Pnma", "property": "orbital make-up of the electronic states", "method": {"name": "r²SCAN, with Löwdin's projections of the states", "program": "our DFT code", "known_error": "In our tests on 61 crystals, our DFT code and VASP agreed within 0.05 eV on a centre and 1 point on a share nine times in ten, but another choice of orbitals often changes a share by 10 to 60% of itself, and typically moves a centre by 0.1 eV, or by 0.3 for an early metal's d and 0.7 for a metal's p."}, "notes": ["Our DFT code projects the states on free atoms' orbitals, made orthogonal by Löwdin's method, and our own script averages over energy, so counts and shares are approximate.", "A shell's centre is the mean energy of the middle 80% of its filled states, over all its element's atoms, and its marks are the means around their 10% and 90% points. Its count includes its share of the bonds, so a formally empty shell has one too.", "Energies are from the Fermi level, and states are counted down to −17 eV. A shell may have gaps between its marks, so its centre is a mean and needn't be a level. Weight in a distant band can pull a mark far out, and the centre too.", "Densities of states are of both spins, and are converged to about 5%, except beside narrow peaks and in dips. Those at the Fermi level are averaged over about 0.1 eV, so beside a steep edge they take in its tail.", "The rest of the states lies in shells that aren't named, such as most elements' outer s, or in no orbital, as between the atoms. Most metals' empty p shells aren't projected on, so their neighbours' counts and shares take in part of that weight."], "caution": "The crystal's structure or ground state is in some doubt; see the notes after the results.", "structure": {"cell": {"a": 6.654, "b": 3.647, "c": 9.394}, "sites": [["Zr", "4c", 0.2225, 0.25, 0.1608], ["Ge", "4c", 0.1216, 0.25, 0.4563], ["As", "4c", 0.1076, 0.25, 0.851]], "relaxed_in": "r²SCAN", "starting_structure": "a calculated one from the Materials Project"}, "values": {"filled_shells": {"Zr 4d": {"electrons_per_atom": 3.1, "centre_eV": -2.4, "lower_mark_eV": null, "upper_mark_eV": -0.4}, "Ge 4s": {"electrons_per_atom": 1.4, "centre_eV": -8.39, "lower_mark_eV": -11.9, "upper_mark_eV": -3.3}, "Ge 4p": {"electrons_per_atom": 2.7, "centre_eV": null, "lower_mark_eV": null, "upper_mark_eV": -0.7}, "As 4s": {"electrons_per_atom": 1.6, "centre_eV": -10.96, "lower_mark_eV": -12.2, "upper_mark_eV": -7.1}, "As 4p": {"electrons_per_atom": 3.6, "centre_eV": -2.99, "lower_mark_eV": -5.8, "upper_mark_eV": -1.0}}, "states_at_the_fermi_level_per_eV_per_atom": 0.49, "mean_states_per_eV_per_atom_in_ranges_from_the_fermi_level": {"−1.5 to 0 eV": 0.53, "−0.3 to 0 eV": 0.59, "0 to 0.3 eV": 0.39, "0 to 1.5 eV": 0.25}, "shares_at_the_fermi_level_percent": {"Zr 4d": 48, "Ge 4p": 24, "As 4p": 21, "Ge 4s": 3, "As 4s": 2, "the rest": 3}, "states_at_the_fermi_level_per_eV_per_atom_of_its_element": {"Zr 4d": 0.69, "Ge 4s": 0.046, "Ge 4p": 0.34, "As 4s": 0.023, "As 4p": 0.3}}, "ground_state": {"method": "r²SCAN", "program": "our DFT code", "energy_above_hull_meV_per_atom": 116, "magnetic_order": "none"}, "notes_on_the_results": {"notes": ["Part of Ge 4p lies far down, among the s bands, which pull its lower mark down to −9.1 eV, and can pull its centre too, which comes out at −3.28 eV, so neither is given as a value.", "Part of Zr 4d lies far down, among the s bands, which pull its lower mark down to −7.7 eV, so that isn't given as a value.", "Within 1.5 eV of the Fermi level the density of states, per eV and atom and averaged over about 0.1 eV, is highest (0.91) at the lower end of that range. Within 1.5 eV of the Fermi level it is lowest (0.17) at +0.70 eV.", "The remaining notes are on the crystal's structure and ground state.", "Another structure of this formula, one built by analogy with a form of ZrGeSb, in space group P4/nmm, lies 42 meV per atom below the crystal."]}, "run_times": {"this_property": ["Our DFT code, r²SCAN single point with density of states (12 atoms, 240 k-points, 1,260-point k-mesh for the density of states): 56 s on 16 vCPUs (Intel Xeon)."]}}